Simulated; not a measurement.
{"series": "on several surfaces: first Ta(NMe₂)₅ binds at X–H and loses NMe₂ as HNMe₂; and in this step NH₃ replaces the grafted group's NMe₂ with NH₂, releasing HNMe₂", "what_changes": "the surface", "about": "These values are gathered from the members' own records, and the series may have further members that aren't given here. A pair of members is compared in the methods that have both. The methods disagree on it if two put it in opposite orders, each by more than any stated margin, and it's otherwise too close to tell if one is within that margin. Signs are counted likewise. A percentage is null where the mean size is within the margin. Agreement between methods doesn't show that they're right.", "quantities": [{"quantity": "the largest rise on the whole way from the reactants to the products, any desorption included, in eV", "methods_and_checks": ["Plane-wave PAW DFT on slabs in the DFT code, with no zero-point terms. A learned potential proposed the structures, r²SCAN+rVV10 converged them, and any other method is a single point on those. This sort of step missed our check against measurements. Against 4 measured apparent activation energies, of silanes with silica's OH and of water with Al–CH₃, with zero-point terms added, r²SCAN+rVV10 was off by 0.27 eV on average (31% of their mean size), and too low in 2. On the same structures the error was 0.26 eV (30%) in HSE06-D3(BJ), 0.28 eV (33%) in rev-vdW-DF2, 0.48 eV (56%) in RPBE. Of 5 differences over 0.3 eV between those cases, r²SCAN+rVV10 had the right sign in 3, and was off by 0.45 eV (55%) on average. One reference was measured in supercritical CO₂, and one is our slope through two measured rates. No barrier of a metal precursor, or on a nitride, was checked. As a rough test of energies, one molecule's ligand exchanges in r²SCAN+rVV10 released this share of a whole cycle's measured heat, which includes the film's condensation: 72% for Al₂O₃. RPBE has no dispersion term, so can put a state that dispersion binds, as it does a large adsorbed molecule, far too high. The methods' agreement is therefore also counted without it."], "members": [{"member": "α-cristobalite SiO₂(101) with 4.9 single silanols per nm²", "note": "Its own record lists a doubt.", "r²SCAN+rVV10": 1.15, "HSE06-D3(BJ)": 0.94, "rev-vdW-DF2": 1.05, "RPBE": 0.55, "ωB97M-V": 1.2}, {"member": "β-Si₃N₄(0001) with 6.0 NH₂ and 6.0 NH per nm²", "r²SCAN+rVV10": 0.85, "HSE06-D3(BJ)": 0.97, "rev-vdW-DF2": 0.91, "RPBE": 1.36, "ωB97M-V": 0.9}, {"member": "θ-TaN(0001), with a full layer of NH in the places of the next N", "note": "No path was found."}], "agreement": {"margin": 0.03, "all methods but RPBE": {"on_each_member's_sign": {"agree": 2, "disagree": 0}, "on_each_pair's_order": {"agree": 0, "disagree": 0, "too_close_to_tell": 1}}, "all methods": {"on_each_member's_sign": {"agree": 2, "disagree": 0}, "on_each_pair's_order": {"agree": 0, "disagree": 1}}, "HSE06-D3(BJ) against r²SCAN+rVV10": {"on_each_member's_sign": {"agree": 2, "disagree": 0}, "on_each_pair's_order": {"agree": 0, "disagree": 0, "too_close_to_tell": 1}, "mean_difference": -0.045, "mean_absolute_difference_as_percent_of_the_mean_size": 16.5, "mean_absolute_difference_in_changes_between_members_as_percent_of_their_mean_size": 110.0}, "rev-vdW-DF2 against r²SCAN+rVV10": {"on_each_member's_sign": {"agree": 2, "disagree": 0}, "on_each_pair's_order": {"agree": 1, "disagree": 0}, "mean_difference": -0.02, "mean_absolute_difference_as_percent_of_the_mean_size": 8.0, "mean_absolute_difference_in_changes_between_members_as_percent_of_their_mean_size": 53.3}, "ωB97M-V against r²SCAN+rVV10": {"on_each_member's_sign": {"agree": 2, "disagree": 0}, "on_each_pair's_order": {"agree": 1, "disagree": 0}, "mean_difference": 0.05, "mean_absolute_difference_as_percent_of_the_mean_size": 5.0, "mean_absolute_difference_in_changes_between_members_as_percent_of_their_mean_size": 0.0}, "RPBE against r²SCAN+rVV10": {"on_each_member's_sign": {"agree": 2, "disagree": 0}, "on_each_pair's_order": {"agree": 0, "disagree": 1}, "mean_difference": -0.045, "mean_absolute_difference_as_percent_of_the_mean_size": 55.5, "mean_absolute_difference_in_changes_between_members_as_percent_of_their_mean_size": 370.0}}}, {"quantity": "the saddle's energy from the gas, in eV", "methods_and_checks": ["Plane-wave PAW DFT on slabs in the DFT code, with no zero-point terms. A learned potential proposed the structures, r²SCAN+rVV10 converged them, and any other method is a single point on those. This sort of step missed our check against measurements. Against 4 measured apparent activation energies, of silanes with silica's OH and of water with Al–CH₃, with zero-point terms added, r²SCAN+rVV10 was off by 0.27 eV on average (31% of their mean size), and too low in 2. On the same structures the error was 0.26 eV (30%) in HSE06-D3(BJ), 0.28 eV (33%) in rev-vdW-DF2, 0.48 eV (56%) in RPBE. Of 5 differences over 0.3 eV between those cases, r²SCAN+rVV10 had the right sign in 3, and was off by 0.45 eV (55%) on average. One reference was measured in supercritical CO₂, and one is our slope through two measured rates. No barrier of a metal precursor, or on a nitride, was checked. As a rough test of energies, one molecule's ligand exchanges in r²SCAN+rVV10 released this share of a whole cycle's measured heat, which includes the film's condensation: 72% for Al₂O₃. RPBE has no dispersion term, so can put a state that dispersion binds, as it does a large adsorbed molecule, far too high. The methods' agreement is therefore also counted without it."], "members": [{"member": "α-cristobalite SiO₂(101) with 4.9 single silanols per nm²", "note": "Its own record lists a doubt. Its saddle is very loose, or another motion's.", "r²SCAN+rVV10": -0.11, "HSE06-D3(BJ)": 0.02, "rev-vdW-DF2": 0.03, "RPBE": 0.55, "ωB97M-V": -0.12}, {"member": "β-Si₃N₄(0001) with 6.0 NH₂ and 6.0 NH per nm²", "r²SCAN+rVV10": 0.5, "HSE06-D3(BJ)": 0.64, "rev-vdW-DF2": 0.62, "RPBE": 1.36, "ωB97M-V": 0.57}, {"member": "θ-TaN(0001), with a full layer of NH in the places of the next N", "note": "No path was found."}], "agreement": {"margin": 0.03, "all methods but RPBE": {"on_each_member's_sign": {"agree": 1, "disagree": 0, "too_close_to_tell": 1}, "on_each_pair's_order": {"agree": 1, "disagree": 0}}, "all methods": {"on_each_member's_sign": {"agree": 1, "disagree": 1}, "on_each_pair's_order": {"agree": 1, "disagree": 0}}, "HSE06-D3(BJ) against r²SCAN+rVV10": {"on_each_member's_sign": {"agree": 1, "disagree": 0, "too_close_to_tell": 1}, "on_each_pair's_order": {"agree": 1, "disagree": 0}, "mean_difference": 0.135, "mean_absolute_difference_as_percent_of_the_mean_size": 44.3, "mean_absolute_difference_in_changes_between_members_as_percent_of_their_mean_size": 1.6}, "rev-vdW-DF2 against r²SCAN+rVV10": {"on_each_member's_sign": {"agree": 1, "disagree": 0, "too_close_to_tell": 1}, "on_each_pair's_order": {"agree": 1, "disagree": 0}, "mean_difference": 0.13, "mean_absolute_difference_as_percent_of_the_mean_size": 42.6, "mean_absolute_difference_in_changes_between_members_as_percent_of_their_mean_size": 3.3}, "ωB97M-V against r²SCAN+rVV10": {"on_each_member's_sign": {"agree": 2, "disagree": 0}, "on_each_pair's_order": {"agree": 1, "disagree": 0}, "mean_difference": 0.03, "mean_absolute_difference_as_percent_of_the_mean_size": 13.1, "mean_absolute_difference_in_changes_between_members_as_percent_of_their_mean_size": 13.1}, "RPBE against r²SCAN+rVV10": {"on_each_member's_sign": {"agree": 1, "disagree": 1}, "on_each_pair's_order": {"agree": 1, "disagree": 0}, "mean_difference": 0.76, "mean_absolute_difference_as_percent_of_the_mean_size": 249.2, "mean_absolute_difference_in_changes_between_members_as_percent_of_their_mean_size": 32.8}}}, {"quantity": "the adsorption energy, in eV", "methods_and_checks": ["Plane-wave PAW DFT on slabs in the DFT code, with no zero-point terms. A learned potential proposed the structures, r²SCAN+rVV10 converged them, and any other method is a single point on those. This sort of step missed our check against measurements. Against 4 measured apparent activation energies, of silanes with silica's OH and of water with Al–CH₃, with zero-point terms added, r²SCAN+rVV10 was off by 0.27 eV on average (31% of their mean size), and too low in 2. On the same structures the error was 0.26 eV (30%) in HSE06-D3(BJ), 0.28 eV (33%) in rev-vdW-DF2, 0.48 eV (56%) in RPBE. Of 5 differences over 0.3 eV between those cases, r²SCAN+rVV10 had the right sign in 3, and was off by 0.45 eV (55%) on average. One reference was measured in supercritical CO₂, and one is our slope through two measured rates. No barrier of a metal precursor, or on a nitride, was checked. As a rough test of energies, one molecule's ligand exchanges in r²SCAN+rVV10 released this share of a whole cycle's measured heat, which includes the film's condensation: 72% for Al₂O₃. RPBE has no dispersion term, so can put a state that dispersion binds, as it does a large adsorbed molecule, far too high. The methods' agreement is therefore also counted without it."], "members": [{"member": "α-cristobalite SiO₂(101) with 4.9 single silanols per nm²", "note": "Its own record lists a doubt.", "r²SCAN+rVV10": -0.69, "HSE06-D3(BJ)": -0.55, "rev-vdW-DF2": -0.56, "RPBE": 0.15, "ωB97M-V": -0.68}, {"member": "β-Si₃N₄(0001) with 6.0 NH₂ and 6.0 NH per nm²", "r²SCAN+rVV10": -0.35, "HSE06-D3(BJ)": -0.33, "rev-vdW-DF2": -0.28, "RPBE": 0.08, "ωB97M-V": -0.33}, {"member": "θ-TaN(0001), with a full layer of NH in the places of the next N", "note": "Its own record lists a doubt.", "r²SCAN+rVV10": -0.27, "rev-vdW-DF2": -0.22, "RPBE": 0.15}], "agreement": {"margin": 0.03, "all methods but RPBE": {"on_each_member's_sign": {"agree": 3, "disagree": 0}, "on_each_pair's_order": {"agree": 3, "disagree": 0}}, "all methods": {"on_each_member's_sign": {"agree": 0, "disagree": 3}, "on_each_pair's_order": {"agree": 1, "disagree": 1, "too_close_to_tell": 1}}, "rev-vdW-DF2 against r²SCAN+rVV10": {"on_each_member's_sign": {"agree": 3, "disagree": 0}, "on_each_pair's_order": {"agree": 3, "disagree": 0}, "mean_difference": 0.0833, "mean_absolute_difference_as_percent_of_the_mean_size": 19.1, "mean_absolute_difference_in_changes_between_members_as_percent_of_their_mean_size": 19.0}, "HSE06-D3(BJ) against r²SCAN+rVV10": {"on_each_member's_sign": {"agree": 2, "disagree": 0}, "on_each_pair's_order": {"agree": 1, "disagree": 0}, "mean_difference": 0.08, "mean_absolute_difference_as_percent_of_the_mean_size": 15.4, "mean_absolute_difference_in_changes_between_members_as_percent_of_their_mean_size": 35.3}, "ωB97M-V against r²SCAN+rVV10": {"on_each_member's_sign": {"agree": 2, "disagree": 0}, "on_each_pair's_order": {"agree": 1, "disagree": 0}, "mean_difference": 0.015, "mean_absolute_difference_as_percent_of_the_mean_size": 2.9, "mean_absolute_difference_in_changes_between_members_as_percent_of_their_mean_size": 2.9}, "RPBE against r²SCAN+rVV10": {"on_each_member's_sign": {"agree": 0, "disagree": 3}, "on_each_pair's_order": {"agree": 1, "disagree": 1, "too_close_to_tell": 1}, "mean_difference": 0.563, "mean_absolute_difference_as_percent_of_the_mean_size": 129.0, "mean_absolute_difference_in_changes_between_members_as_percent_of_their_mean_size": 100.0}}}, {"quantity": "the reaction energy, in eV", "methods_and_checks": ["Plane-wave PAW DFT on slabs in the DFT code, with no zero-point terms. A learned potential proposed the structures, r²SCAN+rVV10 converged them, and any other method is a single point on those. This sort of step missed our check against measurements. Against 4 measured apparent activation energies, of silanes with silica's OH and of water with Al–CH₃, with zero-point terms added, r²SCAN+rVV10 was off by 0.27 eV on average (31% of their mean size), and too low in 2. On the same structures the error was 0.26 eV (30%) in HSE06-D3(BJ), 0.28 eV (33%) in rev-vdW-DF2, 0.48 eV (56%) in RPBE. Of 5 differences over 0.3 eV between those cases, r²SCAN+rVV10 had the right sign in 3, and was off by 0.45 eV (55%) on average. One reference was measured in supercritical CO₂, and one is our slope through two measured rates. No barrier of a metal precursor, or on a nitride, was checked. As a rough test of energies, one molecule's ligand exchanges in r²SCAN+rVV10 released this share of a whole cycle's measured heat, which includes the film's condensation: 72% for Al₂O₃. RPBE has no dispersion term, so can put a state that dispersion binds, as it does a large adsorbed molecule, far too high. The methods' agreement is therefore also counted without it."], "members": [{"member": "α-cristobalite SiO₂(101) with 4.9 single silanols per nm²", "note": "Its own record lists a doubt.", "r²SCAN+rVV10": -0.11, "HSE06-D3(BJ)": -0.15, "rev-vdW-DF2": -0.1, "RPBE": -0.63, "ωB97M-V": -0.09}, {"member": "β-Si₃N₄(0001) with 6.0 NH₂ and 6.0 NH per nm²", "r²SCAN+rVV10": -0.22, "HSE06-D3(BJ)": -0.23, "rev-vdW-DF2": -0.19, "RPBE": -0.63, "ωB97M-V": -0.21}, {"member": "θ-TaN(0001), with a full layer of NH in the places of the next N", "note": "Its own record lists a doubt.", "r²SCAN+rVV10": -0.18, "rev-vdW-DF2": -0.17, "RPBE": -0.77}], "agreement": {"margin": 0.03, "all methods but RPBE": {"on_each_member's_sign": {"agree": 3, "disagree": 0}, "on_each_pair's_order": {"agree": 2, "disagree": 0, "too_close_to_tell": 1}}, "all methods": {"on_each_member's_sign": {"agree": 3, "disagree": 0}, "on_each_pair's_order": {"agree": 1, "disagree": 1, "too_close_to_tell": 1}}, "rev-vdW-DF2 against r²SCAN+rVV10": {"on_each_member's_sign": {"agree": 3, "disagree": 0}, "on_each_pair's_order": {"agree": 2, "disagree": 0, "too_close_to_tell": 1}, "mean_difference": 0.0167, "mean_absolute_difference_as_percent_of_the_mean_size": 9.8, "mean_absolute_difference_in_changes_between_members_as_percent_of_their_mean_size": 18.2}, "HSE06-D3(BJ) against r²SCAN+rVV10": {"on_each_member's_sign": {"agree": 2, "disagree": 0}, "on_each_pair's_order": {"agree": 1, "disagree": 0}, "mean_difference": -0.025, "mean_absolute_difference_as_percent_of_the_mean_size": 15.2, "mean_absolute_difference_in_changes_between_members_as_percent_of_their_mean_size": 27.3}, "ωB97M-V against r²SCAN+rVV10": {"on_each_member's_sign": {"agree": 2, "disagree": 0}, "on_each_pair's_order": {"agree": 1, "disagree": 0}, "mean_difference": 0.015, "mean_absolute_difference_as_percent_of_the_mean_size": 9.1, "mean_absolute_difference_in_changes_between_members_as_percent_of_their_mean_size": 9.1}, "RPBE against r²SCAN+rVV10": {"on_each_member's_sign": {"agree": 3, "disagree": 0}, "on_each_pair's_order": {"agree": 1, "disagree": 1, "too_close_to_tell": 1}, "mean_difference": -0.507, "mean_absolute_difference_as_percent_of_the_mean_size": 298.0, "mean_absolute_difference_in_changes_between_members_as_percent_of_their_mean_size": 163.6}}}]}